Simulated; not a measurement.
{"formula": "Zn2GeSiN4", "space_group": "I-4", "property": "large polarons", "method": {"name": "r²SCAN, by Fröhlich's model and Feynman's solution of it, from the band masses, the Born charges and the vibrations at Γ", "program": "dft", "known_error": "In our tests on six simple semiconductors and halides, the electrons' coupling lay within 20% of the value that follows from measurements in five (listed by Devreese, arXiv:cond-mat/0004497) and was half of it in CuCl (whose measured phonon we took from memory), and holes, edges of d or f bands and compounds of Pb, Bi or Po weren't tested."}, "notes": ["Masses are in electron masses, at the polar phonons' energy from each band edge, and α is the Fröhlich coupling. The model leaves out short-range forces, which can trap a carrier whatever its α.", "Here k is in the reciprocal vectors of the cell that is given.", "The remaining notes are on the crystal's structure and ground state.", "The gap in r²SCAN is typically 20 to 30% too narrow, by our tests."], "structure": {"cell": {"a": 4.496, "c": 8.515}, "sites": [["Zn", "2a", 0, 0, 0], ["Zn", "2c", 0, 0.5, 0.25], ["Ge", "2b", 0, 0, 0.5], ["Si", "2d", 0, 0.5, 0.75], ["N", "8g", 0.2059, 0.2607, 0.6299]], "relaxed_in": "r²SCAN", "starting_structure": "a calculated one from the Open Quantum Materials Database"}, "values": {"electron_frohlich_coupling": 0.581, "electron_polaron_binding_meV": 52, "electron_polaron_mass_m_e": 0.3, "hole_frohlich_coupling": null, "hole_polaron_binding_meV": null, "hole_polaron_mass_m_e": null, "mean_longitudinal_polar_phonon_meV": 89}, "ground_state": {"method": "r²SCAN", "program": "dft", "energy_above_hull_meV_per_atom": 9, "magnetic_order": "none"}, "notes_on_the_results": {"notes": ["ε∞ is 5.17 and ε₀ is 9.60, and 1/ε∞ − 1/ε₀, as a mean over directions, is 0.0893. The longitudinal polar modes that screen most lie between 51 and 115 meV.", "Electrons, at Γ: the conductivity mass is 0.27, and α uses ⟨√m⟩² = 0.27. Summed over the polar modes, α is 0.58, and with a mean phonon of 89 meV the length √(ħ/2mω) is 12.6 Å. The polaron is bound by 52.1 meV, and its mass is 0.30.", "Holes, at a point near k = (0.59, 0, 0): the conductivity mass is 1.5, and α uses ⟨√m⟩² = 1.6. Summed over the polar modes, α is 1.40, and with a mean phonon of 89 meV the length √(ħ/2mω) is 5.2 Å. That is only a few atomic spacings, so the model's values are rough. The polaron is bound by 127 meV, and its mass is 1.9. None of these numbers for the holes counts as a value, since in r²SCAN another valley, or a flat stretch of the band, lies within 0.05 eV of their edge, and the model leaves that out."]}, "run_times": {"this_property": ["r²SCAN DFPT Γ-point phonons, permittivity and Born charges with their ground state (8 atoms, 5×5×5 k-mesh, 6×6×6 k-mesh for the field's response in a reduced basis): 2.2 min on 16 vCPUs (AMD EPYC).", "r²SCAN single point with band energies, 5 runs (8 atoms, 5×5×5 k-mesh): from 4 s (bands at 5 k-points) to 15 s (bands at 197 k-points) on 4 vCPUs (AMD EPYC), summing to 35 s.", "Together these used 37 vCPU-minutes."]}}